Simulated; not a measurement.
{"formula": "Sr3InN3", "space_group": "P6_3/m", "property": "relaxed structure and formation energy", "method": {"name": "r²SCAN", "program": "dft", "known_error": "On compounds other than oxides and halides in our tests, it missed measured formation enthalpies by 0.06 eV per atom and volumes by 1.6% on average. Its competing phases and elements may have used any of our builds. Put on one zero, their energies agreed within 0.13 meV per atom in nine of ten, but about one magnetic run in fifty ended in another state."}, "notes": ["A learned potential took the relaxation's first steps, and DFT finished it. No distortion of lower symmetry was looked for, except any that an order of spins or orbitals brings, so the crystal may be unstable against one.", "The hull is built from a list of measured and predicted phases of these elements, in the same method. Most of those were relaxed by a learned potential and then loosely by DFT, which in a few left the potential's cell as it was.", "The formation energy is relative to fcc Sr (ferromagnetic in r²SCAN, unlike the real metal; the moments lower that metal by about 8 meV per Sr atom), tetragonal In and N₂ molecules.", "Our list of phases has no other structure of this formula, so none was compared.", "The relaxed crystal is itself among the listed phases, one from the Materials Project."], "caution": "Some of these results are doubtful; see the notes after them.", "values": {"formation_energy_eV_per_atom": -0.601, "energy_above_hull_meV_per_atom": 71, "cohesive_energy_eV_per_atom": 3.77, "band_gap_eV": 0.65, "gap_is_direct": false, "least_direct_gap_eV": 0.77, "density_g_per_cm3": 4.87, "volume_Å3_per_atom": 20.44, "magnetic_order": "none", "dimensions_of_bonding": 3, "is_polar": false, "nearest_neighbours_Å": {"In–N": 2.12, "Sr–N": 2.61}, "neighbours": {"Sr": "5 N at 2.61 to 2.84 Å", "In": "3 N at 2.12 Å [InN₃ trigonal plane]", "N": "1 In at 2.12 Å and 5 Sr at 2.61 to 2.84 Å"}, "shortest_distances_of_other_pairs_Å": {"Sr–In": 3.08, "Sr–Sr": 3.69}, "lowest_mixture_of_other_formulas": [{"formula": "Sr5In2N4", "space_group": "Cmce", "share_of_atoms": 0.786, "formation_energy_eV_per_atom": -0.677, "structure_is_by_analogy": true}, {"formula": "SrN2", "space_group": "I4/mmm", "share_of_atoms": 0.214, "formation_energy_eV_per_atom": -0.654, "structure_is_from": "the Materials Project"}], "energy_above_that_mixture_meV_per_atom": 71}, "structure": {"cell": {"a": 7.791, "c": 5.442}, "sites": [["Sr", "6h", 0.3489, 0.0692, 0.25], ["In", "2c", "1/3", "2/3", 0.25], ["N", "6h", 0.0769, 0.6949, 0.25]], "relaxed_in": "r²SCAN", "before_relaxation": {"source": "a calculated one from the Alexandria database", "space_group": "P6_3/m", "cell": {"a": 7.849, "c": 5.478}, "sites": [["Sr", "6h", 0.3488, 0.0696, 0.25], ["In", "2c", "1/3", "2/3", 0.25], ["N", "6h", 0.0769, 0.6966, 0.25]]}}, "notes_on_the_results": {"notes": ["With a gap as narrow as this crystal's, r²SCAN can put the wrong valley lowest, as it does in Ge.", "Through its 5 N, Sr shares edges with 6 Sr and 1 In, and corners with 8 Sr (Sr–N–Sr 93 to 170°) and 3 In. Through its 3 N, In shares edges with 3 Sr, and corners with 9 Sr.", "No moments survive from a start with parallel spins.", "The band gap is indirect, from M to Γ. The least direct gap lies at Γ.", "At its size, the gap in r²SCAN is typically 20 to 40% too narrow, by our tests, and can be under half the real one."]}, "run_times": {"relaxation_and_ground_state": ["The learned potential PET-MAD, first guess at the structure, which DFT may not use (14 atoms): 13 s on 4 vCPUs (AMD EPYC).", "r²SCAN single point, 2 runs (14 atoms): 12 s (45 k-points, spin-polarised) and 14 s (175 k-points) on 4 vCPUs (AMD EPYC).", "r²SCAN relaxation (14 atoms, 96 k-points, 6 steps): 8 s on 16 vCPUs (AMD EPYC).", "r²SCAN single point with band energies (14 atoms, 96 k-points, bands at 83 k-points): 11 s on 16 vCPUs (AMD EPYC).", "r²SCAN single point with band energies (14 atoms, 96 k-points, bands at 25 k-points): 13 s on 4 vCPUs (AMD EPYC).", "Together these used 8.5 vCPU-minutes."]}}